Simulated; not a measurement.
{"title": "On α-AlF₃(01-12) with one added AlF₃ unit, SiCl₄ hands one Cl to one Al atom that has 2 already, and leaves with one of the surface's halogen atoms", "sort": "barrier of a ligand exchange", "process": "A model of a step in thermal atomic layer etching. Materials and reagents are varied systematically, so this pair needn't be a known or workable etch.", "equation": "F* + SiCl₄ → Cl* + SiFCl₃", "notation": "A star marks what is bound to the surface. Each gas is the one written molecule, though some would condense or form dimers, as those of Al and Ga do strongly.", "surface": "α-AlF₃(01-12) with one added AlF₃ unit. The reacting atom is the added Al. Before any exchange it has 5 F as neighbours, of which 1 F is terminal. Only paths that hand the ligand to that atom were searched. It already carries 2 Cl in place of as many of the surface's F, in the lowest form that a search with the potential and DFT's relaxations found. A deeper search found a form 0.08 eV lower in r²SCAN+rVV10, from which no path was sought. That state may be metastable, since the learned potential met a form 0.30 eV below its own lowest, in which a ligand was no longer bonded to the reacting atom, and which DFT didn't calculate.", "series": [{"series": "On fluorides and fluorinated surfaces, SiCl₄ hands one Cl to a metal atom that has 2 already, and leaves with one of the surface's halogen atoms", "what_changes": "the surface", "here": "α-AlF₃(01-12) with one added AlF₃ unit"}, {"series": "On surfaces of AlF₃, SiCl₄ hands one Cl to a metal atom that has 2 already, and leaves with one of the surface's halogen atoms", "what_changes": "the face or the site", "here": "α-AlF₃(01-12) with one added AlF₃ unit"}, {"series": "On α-AlF₃(01-12) with one added AlF₃ unit, a reagent hands one Cl to one Al atom that has 2 already, and leaves with one of the surface's halogen atoms", "what_changes": "the reagent", "here": "SiCl₄"}, {"series": "On α-AlF₃(01-12) with one added AlF₃ unit, SiCl₄ hands one Cl after another to one Al atom", "what_changes": "the number that the atom has already", "here": 2}], "method": {"slab": "The slab was cut from the crystal, at r²SCAN+rVV10's lattice, as a stoichiometric and nonpolar one whose ending the learned potential PET-MAD chose. Both its sides were relaxed in r²SCAN+rVV10 before its lowest atoms were held. One formula unit was then put on top, in the lowest place that the potential found, as a model of a rough surface. For this record DFT relaxed all but the 56 held atoms of the slab's 196 (Al₄₉Cl₂F₁₄₅), in a periodic cell of 13.87 by 13.87 Å at 88° (1.92 nm²) that is 27.5 Å high.", "dft": "Plane-wave PAW DFT, with a cutoff of 570 eV (around which the plane waves fade out), the Γ point alone, Gaussian smearing of 0.02 eV and a dipole correction. Each gas is one molecule in a box, at the same cutoff. Structures were converged on r²SCAN+rVV10's own forces, to 0.03 eV/Å unless a doubt says otherwise, by our optimiser, in which a learned potential only chooses the next point. Each energy is then a single point with a search for lower electronic states, magnetic ones included. The values in HSE06-D3(BJ), rev-vdW-DF2, RPBE and ωB97M-V are such single points on r²SCAN+rVV10's structures, and not those methods' own minima or saddles. RPBE has no dispersion term, so can put a state that dispersion binds, as it does a large adsorbed molecule, far too high.", "search": "Paths were searched with the potential PET-MAD (PET-MAD-S 1.6, learned from r²SCAN without spin), with D3(BJ) added. From 64 choices of reacting atoms it relaxed 230 poses with the bonds half made, tried to climb from 30 of them to saddles, and drove the bonds from 20 other starts, and found 15 paths, repeats included. The choices were of these sorts: Si goes to a bridging F of the same Al atom; Si goes to a bridging F that isn't bonded to that Al atom. 3 of the lowest paths were then tried in DFT. The record gives one that runs downhill from the gas if there is one, and otherwise the lowest, preferring those without side reactions. Each saddle has a negative curvature in DFT, and was followed down on both sides. A lower path, or another reaction altogether, may exist. Any barrier between the gas and the path's start wasn't searched for in DFT. Where a path's products lie above its saddle, it was ranked mostly by their energy in the potential. The chosen path began with the reagent's centre already on the anion, so DFT also sought the way there, by drawing that bond apart. The given path starts with the steps that it found.", "zero_point_terms": "They are harmonic, from the vibrations of 17 atoms at and around the reacting bonds, with all the others held.", "warnings": "The optimiser's points go through the program's interface for dynamics, which can warn of a trajectory's energy whenever the search jumps to an unrelated structure. A real change of electronic state at a given structure shows against its single point, and is then listed as a doubt."}, "known_errors": ["This sort missed our check against the temperatures at which chlorosilanes begin to exchange Cl for F on fluoride powders, which tests only an order. Over 14 cases, the path's highest point over the free reagent in r²SCAN+rVV10 put 16 of 22 like pairs (73%) in the measured order, where the mark was 75% and chance gives 50%. No other reagent or sort of surface was tested. Si(CH₃)₄, which doesn't react, lay above SiCl₄ on 5 of the 5 fluorides that have both values, where the mark was 5 of 6. No single step's measured barrier was found.", "A search with twice the effort and another seed led DFT to a highest saddle or a product over 0.1 eV lower in 8 of 28 repeated cases (by up to 1.19 eV), and to another sort of outcome in 3. On bare oxides alone, it found a lower one in 4 of 7. A finer k-mesh changed 14 cases' energies by 0.003 eV on average (0.4% of their mean size), and by at most 0.01.", "Molecules and crystals passed our check of the changes between like cases, against measured or tabulated enthalpies, which include the vibrations that these energies lack. r²SCAN+rVV10's mean errors, with their shares of the enthalpies' mean size, were 0.17 eV (5%) for 19 sublimations of halides, 0.10 eV (9%) for 13 gaseous dimers and adducts, 0.31 eV (33%) for 9 gas reactions that each exchange two to four F for Cl (half of it from InF₃ alone) and 0.33 eV (35%) for 4 reactions that form gaseous acetylacetonates. In the first two groups its values mostly lie above the enthalpies. On r²SCAN+rVV10's structures the four shares were 4, 8, 50 and 52% in HSE06-D3(BJ); 11, 10, 39 and 46% in rev-vdW-DF2; 43, 42, 41 and 53% in RPBE; 4, 5, 35 and 24% in ωB97M-V.", "Energies are electronic ones, extrapolated to no smearing, with no zero-point, thermal or entropy terms and no spin–orbit coupling. They hold for this slab and coverage, and the slab's size wasn't varied for this case.", "No deeper bound state was searched for in this case."], "doubts": ["Some of these results are doubtful; see the notes after them."], "reacting_bonds": {"site_and_mechanism": "Si goes to a bridging F of the same Al atom", "bonds_to_form": ["Cl200–Al192", "Si197–F182"], "bonds_to_break": ["Si197–Cl200"], "bonds_free_to_break_or_stay": ["F182–Al45", "F182–Al192"]}, "outcome": "Two saddles were found on the path. The step's largest rise is from the path's end to the products apart.", "values": [{"quantity": "barrier", "definition": "The energy of saddle 2 less that of the adsorbed complex. It's the path's largest rise from a minimum to a later saddle. The path itself starts 0.14 eV above the latter, and no barrier between those two was calculated.", "eV": {"r²SCAN+rVV10": 0.77, "HSE06-D3(BJ)": 0.79, "rev-vdW-DF2": 0.74, "RPBE": 0.85, "ωB97M-V": 0.75}, "agreement": "The slab's 4 methods with dispersion span 0.05 eV, or 6% of r²SCAN+rVV10's value.", "zero_point_term_to_add_eV": {"r²SCAN+rVV10": -0.01}}, {"quantity": "saddle's energy from the gas", "definition": "The energy of saddle 2 less that of the reactants apart. It's negative where the saddle lies below the gas's level.", "eV": {"r²SCAN+rVV10": 0.07, "HSE06-D3(BJ)": 0.12, "rev-vdW-DF2": 0.23, "RPBE": 1.37, "ωB97M-V": 0.05}, "agreement": "The slab's 4 methods with dispersion agree on the sign, and span 0.18 eV. RPBE, without dispersion, has the same sign as r²SCAN+rVV10.", "zero_point_term_to_add_eV": {"r²SCAN+rVV10": 0.02}}, {"quantity": "reverse barrier, with further reactions", "definition": "The energy of saddle 2 less that of the path's end. It's the largest such rise on the way back from the path's end. It isn't that of the equation as written, since other bonds have changed too (in the path's end, Al192–Cl196 parted).", "eV": {"r²SCAN+rVV10": 0.81, "HSE06-D3(BJ)": 0.81, "rev-vdW-DF2": 0.77, "RPBE": 0.94, "ωB97M-V": 0.83}, "agreement": "The slab's 4 methods with dispersion span 0.06 eV, or 7% of r²SCAN+rVV10's value.", "zero_point_term_to_add_eV": {"r²SCAN+rVV10": 0.0}}, {"quantity": "largest rise, with further reactions", "definition": "Each method's own largest rise from one state to a later one, between the reactants and the products, among the states that it calculated. In r²SCAN+rVV10 it's from the path's end to the products apart. It isn't that of the equation as written, since other bonds have changed too (in the surface after the step, Al192–Cl196 parted; in the path's end, Al192–Cl196 parted).", "eV": {"r²SCAN+rVV10": 1.33, "HSE06-D3(BJ)": 1.24, "rev-vdW-DF2": 1.06, "RPBE": 1.37, "ωB97M-V": 1.31}, "agreement": "The slab's 4 methods with dispersion span 0.27 eV, or 20% of r²SCAN+rVV10's value.", "zero_point_term_to_add_eV": {"r²SCAN+rVV10": -0.03}}, {"quantity": "adsorption energy", "definition": "The energy of the adsorbed complex less that of the reactants apart. It's negative where the gas binds, before it reacts. Only places near the reacting sites were searched.", "eV": {"r²SCAN+rVV10": -0.69, "HSE06-D3(BJ)": -0.67, "rev-vdW-DF2": -0.52, "RPBE": 0.52, "ωB97M-V": -0.7}, "agreement": "The slab's 4 methods with dispersion agree on the sign, and span 0.18 eV, or 26% of r²SCAN+rVV10's value. RPBE, without dispersion, has the opposite sign to r²SCAN+rVV10.", "zero_point_term_to_add_eV": {"r²SCAN+rVV10": 0.03}}, {"quantity": "reaction energy, with further reactions", "definition": "The energy of the products apart less that of the reactants apart. It's negative where the step releases energy. The surface after was relaxed from this path's end, and may not be in its lowest form. It isn't that of the equation as written, since other bonds have changed too (in the surface after the step, Al192–Cl196 parted).", "eV": {"r²SCAN+rVV10": 0.6, "HSE06-D3(BJ)": 0.55, "rev-vdW-DF2": 0.52, "RPBE": 0.39, "ωB97M-V": 0.54}, "agreement": "The slab's 4 methods with dispersion agree on the sign, and span 0.08 eV, or 13% of r²SCAN+rVV10's value. RPBE, without dispersion, has the same sign as r²SCAN+rVV10.", "zero_point_term_to_add_eV": {"r²SCAN+rVV10": -0.01}}, {"quantity": "reaction energy before anything leaves, with further reactions", "definition": "The energy of the path's end less that of the reactants apart. It isn't that of the equation as written, since other bonds have changed too (in the path's end, Al192–Cl196 parted).", "eV": {"r²SCAN+rVV10": -0.74, "HSE06-D3(BJ)": -0.69, "rev-vdW-DF2": -0.54, "RPBE": 0.44, "ωB97M-V": -0.77}, "agreement": "The slab's 4 methods with dispersion agree on the sign, and span 0.23 eV, or 31% of r²SCAN+rVV10's value. RPBE, without dispersion, has the opposite sign to r²SCAN+rVV10.", "zero_point_term_to_add_eV": {"r²SCAN+rVV10": 0.02}}, {"quantity": "desorption energy of what leaves, with further reactions", "definition": "The energy of the products apart less that of the path's end. It includes the surface's relaxation afterwards, and no barrier to it was searched for. It isn't that of the equation as written, since other bonds have changed too (in the surface after the step, Al192–Cl196 parted; in the path's end, Al192–Cl196 parted).", "eV": {"r²SCAN+rVV10": 1.33, "HSE06-D3(BJ)": 1.24, "rev-vdW-DF2": 1.06, "RPBE": -0.04, "ωB97M-V": 1.31}, "agreement": "The slab's 4 methods with dispersion agree on the sign, and span 0.27 eV, or 20% of r²SCAN+rVV10's value. RPBE, without dispersion, has the opposite sign to r²SCAN+rVV10.", "zero_point_term_to_add_eV": {"r²SCAN+rVV10": -0.03}}, {"quantity": "reaction energy once the surface has settled", "definition": "The same equation's energy, with the surface after in the lowest form that a separate search found for the ligand on that atom. It was relaxed by DFT, at a cutoff of 570 eV throughout, and no path to it was calculated. This record's doubts don't cover that form. It counts from the lower form of the starting surface, and not from the path's own. In that form the metal atom has moved by 4.8 Å, and the value includes that.", "eV": {"r²SCAN+rVV10": -0.02, "rev-vdW-DF2": 0.0, "RPBE": 0.08, "HSE06-D3(BJ)": -0.07, "ωB97M-V": -0.04}, "agreement": "The slab's 4 methods with dispersion span 0.07 eV."}], "rate_constants": {"about": "log₁₀ of rates in s⁻¹ over one saddle at one site, by harmonic transition-state theory. Each takes its method's energies, and r²SCAN+rVV10's quantum vibrations of the atoms that the zero-point terms cover, with those under 50 cm⁻¹ raised to that. The spread is that of the methods with dispersion. It isn't the whole error, since tunnelling, other paths, anharmonic motion and the other atoms' entropy are left out. None is given where a barrier is too low for the theory, or from a molecule that the method binds by under 3kT. They haven't been checked against measurements, and aren't rates of growth or etching.", "tables": [{"of": "From the gas over saddle 2. It's for a free site and an ideal gas at 1 Torr, and holds while adsorbed molecules mostly desorb again. None is given where they would mostly fill the site. The products lie above this saddle, so the whole step can be far slower.", "rates": [{"celsius": 150, "log10_per_second": {"r²SCAN+rVV10": -0.7, "HSE06-D3(BJ)": -1.2, "rev-vdW-DF2": -2.5, "RPBE": -16.1, "ωB97M-V": -0.4}, "spread_in_decades": 2.1}, {"celsius": 250, "log10_per_second": {"r²SCAN+rVV10": -0.3, "HSE06-D3(BJ)": -0.8, "rev-vdW-DF2": -1.8, "RPBE": -12.8, "ωB97M-V": -0.1}, "spread_in_decades": 1.7}, {"celsius": 350, "log10_per_second": {"r²SCAN+rVV10": 0.0, "HSE06-D3(BJ)": -0.4, "rev-vdW-DF2": -1.3, "RPBE": -10.5, "ωB97M-V": 0.1}, "spread_in_decades": 1.4}]}, {"of": "From the adsorbed complex over saddle 2. The molecule can desorb instead, so this doesn't rank gases by how readily they react. The products lie above this saddle, so the whole step can be far slower.", "rates": [{"celsius": 150, "log10_per_second": {"r²SCAN+rVV10": 3.5, "HSE06-D3(BJ)": 3.2, "rev-vdW-DF2": 3.7, "RPBE": null, "ωB97M-V": 3.7}, "spread_in_decades": 0.5}, {"celsius": 250, "log10_per_second": {"r²SCAN+rVV10": 5.2, "HSE06-D3(BJ)": 5.0, "rev-vdW-DF2": 5.4, "RPBE": null, "ωB97M-V": 5.4}, "spread_in_decades": 0.4}, {"celsius": 350, "log10_per_second": {"r²SCAN+rVV10": 6.4, "HSE06-D3(BJ)": 6.2, "rev-vdW-DF2": 6.6, "RPBE": null, "ωB97M-V": 6.5}, "spread_in_decades": 0.4}]}]}, "notes": ["Where two minima follow each other on the path, the saddle between them wasn't located. They can differ in conformation or in bonding."], "states": {"about": "All of these are r²SCAN+rVV10's, unless a key names another method. An atom's number is its place in the cell, and a bonded neighbour is any atom within about 1.3 times the sum of the covalent radii, which at a saddle can be a mere contact. Energies count from the surface before the step, with any arriving gas far away. An imaginary wavenumber is from DFT's curvature along a direction that the optimiser's model gave, so its size is a lower limit. A slab's gap and edges are those of the whole thin slab at its k-points, surface states and underside included, so they aren't the material's own. Where a molecule has no bound empty level, its LUMO is a state of its box. The dipole is the whole cell's, and is positive where its positive end is on top.", "in_order": [{"state": "the surface before the step", "is": "a minimum", "lengths_Å": {"F182–Al45": 1.82, "F182–Al192": 1.86}, "bonded_neighbours_Å": {"Al45": "F169 1.76, F173 1.77, F168 1.81, F182 1.82, F174 1.83, F100 1.83", "F182": "Al45 1.82, Al192 1.86", "Al192": "F194 1.83, F193 1.84, F182 1.86, Cl195 2.07, Cl196 2.35"}, "bader_charges_e": {"Al45": 2.66, "F182": -0.9, "Al192": 2.57}, "gap_eV": {"r²SCAN+rVV10": 5.53, "HSE06-D3(BJ)": 6.47}, "band_edges_from_the_vacuum_eV": {"r²SCAN+rVV10": {"highest_filled": -8.73, "lowest_empty": -3.2}, "HSE06-D3(BJ)": {"highest_filled": -9.41, "lowest_empty": -2.94}}, "dipole_e_Å": 0.26}, {"state": "the arriving gas", "is": "a molecule of SiCl₄", "lengths_Å": {"Si197–Cl200": 2.02}, "bonded_neighbours_Å": {"Si197": "Cl201 2.02, Cl198 2.02, Cl199 2.02, Cl200 2.02", "Cl200": "Si197 2.02"}, "bader_charges_e": {"Si197": 3.03, "Cl200": -0.76}, "homo_lumo_gap_eV": {"r²SCAN+rVV10": 7.08, "HSE06-D3(BJ)": 7.89}}, {"state": "the adsorbed complex", "is": "a minimum off the path, the lowest that was found with the gas whole, which may lie at another site", "energy_eV": -0.69, "lengths_Å": {"Si197–Cl200": 2.08, "Cl200–Al17": 2.56, "Cl200–F177": 2.9}, "bonded_neighbours_Å": {"Al17": "F106 1.77, F105 1.78, F138 1.78, F107 1.78, F152 1.80, Cl200 2.56", "F177": "Al18 1.67", "Si197": "Cl201 2.00, Cl198 2.01, Cl199 2.01, Cl200 2.08", "Cl200": "Si197 2.08, Al17 2.56"}, "bader_charges_e": {"Al17": 2.65, "F177": -0.87, "Si197": 3.03, "Cl200": -0.76, "sum over the atoms from the gas": 0.06}, "gap_eV": {"r²SCAN+rVV10": 5.67, "HSE06-D3(BJ)": 6.59}, "dipole_e_Å": 0.78, "other_bonds_since_the_reactants": "Al17–Cl200 formed"}, {"state": "the path's start", "is": "a minimum", "energy_eV": -0.56, "lengths_Å": {"Cl200–Al192": 6.68, "Si197–F182": 3.73, "Si197–Cl200": 2.01, "F182–Al45": 1.67, "F182–Al192": 4.67}, "other_bonds_since_the_reactants": "Al44–Cl201 formed, and Al47–Cl196 parted"}, {"state": "saddle 1", "is": "a saddle", "energy_eV": -0.05, "lengths_Å": {"Cl200–Al192": 4.64, "Si197–F182": 2.16, "Si197–Cl200": 2.01, "F182–Al45": 1.74, "F182–Al192": 4.35}, "angles_deg": {"Si197–Cl200–Al192": 111, "F182–Al192–Cl200": 38, "Cl200–Si197–F182": 91, "Al45–F182–Si197": 148, "Al192–F182–Si197": 117}, "imaginary_wavenumber_per_cm": 83, "bonded_neighbours_Å": {"Al45": "F182 1.74, F173 1.78, F174 1.81, F100 1.82, F169 1.84, F168 1.85", "F182": "Al45 1.74, Si197 2.16", "Al192": "F194 1.76, F193 1.77, Cl195 2.06, Cl196 2.08", "Si197": "Cl200 2.01, Cl199 2.04, Cl198 2.09, Cl201 2.18, F182 2.16", "Cl200": "Si197 2.01"}, "bader_charges_e": {"Al45": 2.66, "F182": -0.88, "Al192": 2.54, "Si197": 2.99, "Cl200": -0.73}, "gap_eV": {"r²SCAN+rVV10": 4.87, "HSE06-D3(BJ)": 5.8}, "dipole_e_Å": 0.42, "other_bonds_since_the_reactants": "Al44–Cl201 formed, and Al47–Cl196 parted"}, {"state": "intermediate 1", "is": "a minimum", "energy_eV": -0.42, "lengths_Å": {"Cl200–Al192": 5.08, "Si197–F182": 1.75, "Si197–Cl200": 2.01, "F182–Al45": 1.82, "F182–Al192": 4.9}, "other_bonds_since_the_reactants": "Al16–Cl198 and Al44–Cl201 formed, and Al47–Cl196 parted"}, {"state": "intermediate 2", "is": "a minimum", "energy_eV": 0.03, "lengths_Å": {"Cl200–Al192": 2.41, "Si197–F182": 1.71, "Si197–Cl200": 2.3, "F182–Al45": 1.83, "F182–Al192": 3.74}, "other_bonds_since_the_reactants": "Al16–Cl198 formed"}, {"state": "saddle 2", "is": "a saddle", "energy_eV": 0.07, "lengths_Å": {"Cl200–Al192": 2.25, "Si197–F182": 1.66, "Si197–Cl200": 2.67, "F182–Al45": 1.88, "F182–Al192": 3.75}, "angles_deg": {"Si197–Cl200–Al192": 119, "F182–Al192–Cl200": 45, "Cl200–Si197–F182": 73, "Al45–F182–Si197": 167, "Al192–F182–Si197": 96}, "imaginary_wavenumber_per_cm": 88, "bonded_neighbours_Å": {"Al45": "F169 1.75, F168 1.76, F173 1.77, F100 1.79, F174 1.80, F182 1.88", "F182": "Si197 1.66, Al45 1.88", "Al192": "F193 1.81, F194 1.84, Cl195 2.09, Cl200 2.25, Cl196 2.46", "Si197": "F182 1.66, Cl201 2.00, Cl199 2.00, Cl198 2.13, Cl200 2.67", "Cl200": "Al192 2.25, Si197 2.67"}, "bader_charges_e": {"Al45": 2.67, "F182": -0.92, "Al192": 2.54, "Si197": 3.07, "Cl200": -0.76}, "gap_eV": {"r²SCAN+rVV10": 4.79, "HSE06-D3(BJ)": 5.69}, "dipole_e_Å": 0.57, "other_bonds_since_the_reactants": "Al16–Cl198 formed"}, {"state": "the path's end", "is": "a minimum", "energy_eV": -0.74, "lengths_Å": {"Cl200–Al192": 2.07, "Si197–F182": 1.65, "Si197–Cl200": 4.51, "F182–Al45": 1.97, "F182–Al192": 4.74}, "bonded_neighbours_Å": {"Al45": "F169 1.73, F168 1.77, F173 1.77, F100 1.81, F174 1.81, F182 1.97", "F182": "Si197 1.65, Al45 1.97", "Al192": "F194 1.76, F193 1.77, Cl200 2.07, Cl195 2.09", "Si197": "F182 1.65, Cl199 1.97, Cl201 1.99, Cl198 2.03", "Cl200": "Al192 2.07"}, "bader_charges_e": {"Al45": 2.66, "F182": -0.89, "Al192": 2.55, "Si197": 3.12, "Cl200": -0.82}, "gap_eV": {"r²SCAN+rVV10": 4.73, "HSE06-D3(BJ)": 5.62}, "dipole_e_Å": 0.86, "other_bonds_since_the_reactants": "Al16–Cl198 formed, and Al192–Cl196 parted"}, {"state": "the surface after the step", "is": "a minimum", "lengths_Å": {"Cl200–Al192": 2.07}, "bonded_neighbours_Å": {"Al45": "F169 1.71, F168 1.72, F173 1.76, F174 1.79, F100 1.80", "Al192": "F194 1.77, F193 1.77, Cl200 2.07, Cl195 2.08", "Cl200": "Al192 2.07"}, "bader_charges_e": {"Al45": 2.66, "Al192": 2.54, "Cl200": -0.81}, "gap_eV": {"r²SCAN+rVV10": 4.36, "HSE06-D3(BJ)": 5.26}, "band_edges_from_the_vacuum_eV": {"r²SCAN+rVV10": {"highest_filled": -7.87, "lowest_empty": -3.51}, "HSE06-D3(BJ)": {"highest_filled": -8.55, "lowest_empty": -3.29}}, "dipole_e_Å": 0.06, "other_bonds_since_the_reactants": "Al192–Cl196 parted"}, {"state": "the leaving gas", "is": "a molecule of SiCl₃F", "lengths_Å": {"Si197–F182": 1.57}, "bonded_neighbours_Å": {"F182": "Si197 1.57", "Si197": "F182 1.57, Cl201 2.01, Cl199 2.01, Cl198 2.01"}, "bader_charges_e": {"F182": -0.86, "Si197": 3.14}, "homo_lumo_gap_eV": {"r²SCAN+rVV10": 7.46, "HSE06-D3(BJ)": 8.18}}]}, "structures": {"about": "Positions in Å of the reacting groups and the atoms that hold them, with the vacuum along +z. The minima and saddles are r²SCAN+rVV10's. The slab is periodic in its plane, so two bonded atoms may be printed a cell apart.", "the path's start": "Al16 -2.96 3.89 14.52; Al44 0.68 7.33 14.68; Al45 0.56 3.85 14.90; F100 -1.22 4.10 14.44; F168 0.76 3.44 13.07; F169 0.23 2.03 15.12; F173 2.33 3.51 15.04; F174 0.92 5.58 14.43; F182 0.27 4.17 16.51; Al192 4.32 2.12 17.62; F193 3.70 0.87 16.49; F194 4.44 3.39 16.42; Cl195 6.20 1.44 18.20; Cl196 2.79 2.58 18.93; Si197 -0.20 7.26 18.55; Cl198 -1.60 5.84 18.40; Cl199 -0.92 9.11 18.28; Cl200 0.78 7.11 20.30; Cl201 1.30 6.97 17.11", "saddle 1": "Al16 -2.95 3.90 14.59; Al44 0.65 7.32 14.68; Al45 0.56 3.86 14.85; F100 -1.21 4.15 14.50; F168 0.74 3.43 13.06; F169 0.22 2.08 15.15; F173 2.30 3.51 15.02; F174 0.90 5.57 14.37; F182 0.37 4.28 16.53; Al192 3.96 2.09 17.66; F193 3.96 0.74 16.51; F194 4.28 3.36 16.49; Cl195 5.55 1.96 18.96; Cl196 1.96 1.99 18.24; Si197 -0.49 5.60 18.00; Cl198 -2.15 4.45 17.46; Cl199 -1.47 7.15 18.89; Cl200 0.54 4.67 19.46; Cl201 1.02 6.86 17.04", "saddle 2": "Al16 -2.96 3.90 14.65; Al44 0.62 7.39 14.55; Al45 0.50 3.86 14.68; F100 -1.21 4.26 14.38; F168 0.84 3.60 12.97; F169 0.07 2.17 14.84; F173 2.20 3.51 15.04; F174 0.90 5.62 14.67; F182 0.08 3.99 16.50; Al192 3.13 2.07 17.53; F193 3.77 0.81 16.39; F194 4.09 3.23 16.48; Cl195 4.10 1.36 19.24; Cl196 1.09 0.77 17.03; Si197 -0.64 3.99 18.01; Cl198 -2.57 3.69 17.16; Cl199 -0.74 2.57 19.40; Cl200 2.01 3.82 18.38; Cl201 -0.60 5.89 18.62", "the path's end": "Al16 -2.95 3.89 14.60; Al44 0.64 7.37 14.54; Al45 0.59 3.82 14.77; F100 -1.17 4.21 14.56; F168 0.83 3.60 13.03; F169 0.15 2.16 14.99; F173 2.30 3.53 15.12; F174 0.92 5.60 14.73; F182 0.32 4.04 16.70; Al192 4.55 2.08 17.56; F193 3.81 0.90 16.47; F194 4.49 3.40 16.40; Cl195 6.45 1.34 17.97; Cl196 0.86 0.23 16.98; Si197 -0.75 4.23 17.95; Cl198 -2.47 3.40 17.27; Cl199 -0.08 3.21 19.50; Cl200 3.29 2.60 19.13; Cl201 -0.87 6.19 18.22"}, "notes_on_the_results": {"doubts": ["Intermediate 2 lies 0.45 eV above intermediate 1. No path up to it was converged, so a higher saddle may lie there.", "By the path's end, Al192–Cl196 parted too. The equation doesn't show that, and the energies include it.", "In the adsorbed complex, from which the barrier counts, the gas is bonded to Al17 and not to the reacting site. It binds there by 0.69 eV in r²SCAN+rVV10, so much of that value may be its release, and not the reaction's own barrier.", "This path leaves the surface 0.70 eV above its lowest form, so its reaction energy, and any rise to its products, overstate what the exchange has to cost from this start once the metal atom can move."]}, "run_times": ["search for low forms with the learned potential PET-MAD and D3(BJ), 7 runs (192 to 196 atoms): 1,807 to 7,269 s each on 16 vCPUs (AMD EPYC, Intel Xeon).", "r²SCAN+rVV10 relaxation, with the learned potential PET-MAD choosing the steps, 14 runs (196 to 201 atoms): 86 to 732 s each on 16 vCPUs (AMD EPYC, Intel Xeon).", "r²SCAN+rVV10 single point, with a search for lower electronic states, 20 runs (196 to 201 atoms): 84 to 308 s each on 16 vCPUs (AMD EPYC, Intel Xeon).", "search for a molecule's low forms with the learned potential OrbMol-v2, 2 runs (5 atoms): 13 to 18 s each on 8 vCPUs (AMD EPYC).", "search for the step's paths with the learned potential PET-MAD and D3(BJ) (201 atoms): 19,092 s on 16 vCPUs (AMD EPYC).", "r²SCAN+rVV10 relaxation of a molecule in the DFT code, with the learned potential PET-MAD choosing the steps, 3 runs (5 atoms): 16 to 30 s each on 8 vCPUs (AMD EPYC).", "r²SCAN+rVV10 single point of a molecule in the DFT code, with a search for lower electronic states, 5 runs (5 atoms): 22 to 35 s each on 8 vCPUs (AMD EPYC).", "r²SCAN+rVV10 search for saddles and their ends in the DFT code, with the learned potential PET-MAD choosing the steps, 2 runs (201 atoms): 978 to 1,473 s each on 16 vCPUs (AMD EPYC, Intel Xeon).", "rev-vdW-DF2 single point of a molecule in the DFT code, with a search for lower electronic states, 4 runs (5 atoms): 15 to 26 s each on 8 vCPUs (AMD EPYC).", "RPBE single point of a molecule in the DFT code, with a search for lower electronic states, 4 runs (5 atoms): 8 to 12 s each on 8 vCPUs (AMD EPYC).", "HSE06-D3(BJ) single point of a molecule in the DFT code, with a search for lower electronic states, 4 runs (5 atoms): 16 to 28 s each on 8 vCPUs (AMD EPYC).", "ωB97M-V single point of a molecule in the DFT code, with a search for lower electronic states, 4 runs (5 atoms): 55 to 99 s each on 8 vCPUs (AMD EPYC).", "rev-vdW-DF2 single point, with a search for lower electronic states, 4 runs (196 atoms): 74 to 114 s each on 16 vCPUs (AMD EPYC, Intel Xeon 6975P-C).", "RPBE single point, with a search for lower electronic states, 4 runs (196 atoms): 56 to 93 s each on 16 vCPUs (AMD EPYC, Intel Xeon).", "HSE06-D3(BJ) single point, with a search for lower electronic states, 2 runs (196 atoms): 20 to 23 s each on one H100.", "ωB97M-V single point, with a search for lower electronic states (196 atoms): 43 s on one H100.", "rev-vdW-DF2 single points on 5 structures in the DFT code, with a search for lower electronic states (201 atoms): 321 s on 16 vCPUs (AMD EPYC).", "RPBE single points on 5 structures in the DFT code, with a search for lower electronic states (201 atoms): 379 s on 16 vCPUs (AMD EPYC).", "HSE06-D3(BJ) single points on 5 structures in the DFT code, with a search for lower electronic states (201 atoms): 92 s on one H100.", "ωB97M-V single points on 5 structures in the DFT code, with a search for lower electronic states (201 atoms): 230 s on one H100.", "r²SCAN+rVV10 force constants by finite differences in the DFT code, 6 runs (196 to 201 atoms): 1,058 to 2,061 s each on 16 vCPUs (AMD EPYC, Intel Xeon).", "r²SCAN+rVV10 force constants by finite differences in the DFT code, 2 runs (5 atoms): 74 to 105 s each on 8 vCPUs (AMD EPYC).", "search for low forms with the learned potential PET-MAD and D3(BJ) (196 atoms): 4,768 s on 32 vCPUs (AMD EPYC).", "HSE06-D3(BJ) single point, with a search for lower electronic states (196 atoms): 17 s on one H200.", "ωB97M-V single point, with a search for lower electronic states, 2 runs (196 atoms): 51 to 52 s each on one H200.", "HSE06-D3(BJ) single point, with a search for lower electronic states (196 atoms): 584 s on 16 vCPUs (Intel Xeon).", "ωB97M-V single point, with a search for lower electronic states (196 atoms): 2,451 s on 16 vCPUs (Intel Xeon).", "r²SCAN+rVV10 relaxation of a molecule in the DFT code, with the learned potential OrbMol-v2 choosing the steps, 2 runs (5 atoms): 16 to 17 s each on 16 vCPUs (AMD EPYC)."]}